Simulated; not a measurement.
{"formula": "Sc6PdSn2", "space_group": "P-62m", "property": "optical response and colour of a metal", "method": {"name": "r²SCAN", "program": "dft", "known_error": "In our tests on 21 metals, its reflectance near 633 nm missed the measured one by 4 percentage points in the median, but by 19 to 28 in copper, TiN and AuAl₂, and in an earlier test by 38 in VN."}, "notes": ["The spectrum is that of independent particles, without local fields or spin–orbit coupling. The free electrons' damping isn't calculated, but taken as 0.1 eV. The transitions between bands are smeared by 0.1 eV, and their lifetimes, which would smooth peaks and dips, are left out.", "A reflectance is a flat surface's at normal incidence, and the colour is that of its mirror reflection in daylight. They and ε are means over polarisations. The film is free-standing and has that mean ε, and the sunlight is AM1.5G. The sphere is far smaller than the wavelength, and a value for a range is a mean over photon energy. The dip is the lowest clear local minimum from 390 to 750 nm, and its place is only rough.", "The lowest plasmon is taken as the first energy at which ε₁ rises through zero with an ε₂ under 2, or under 5 if that zero is sharp. The strongest peak of energy loss can lie far higher. Over 8 eV ε₁ often grazes zero, so the plasmon can be many eV wide, and another zero could have counted. Its energy hasn't been tested against measurement.", "The remaining notes are on the crystal's structure and ground state.", "r²SCAN can give a metal moments that are too large, or that the real one lacks, and can choose the wrong order."], "caution": "Some of these results are doubtful; see the notes after them.", "structure": {"cell": {"a": 8.015, "c": 3.667}, "sites": [["Sc", "3f", 0.3974, 0, 0], ["Sc", "3g", 0.7518, 0, 0.5], ["Pd", "1a", 0, 0, 0], ["Sn", "2d", "1/3", "2/3", 0.5]], "relaxed_in": "r²SCAN", "starting_structure": "a calculated one from the Alexandria database"}, "values": {"unscreened_plasma_energy_of_free_electrons_eV": 2.95, "least_unscreened_plasma_energy_over_polarisations_eV": 1.35, "polarisation_of_plasmon_and_onset": "along c", "lowest_plasmon_eV": 13.79, "interband_onset_eV": null, "reflectance_percent": {"450 nm": 42, "550 nm": 43, "633 nm": 38, "650 nm": 40}, "permittivity_at_633_nm": {"ε1": 2.5, "ε2": 10}, "dip_in_reflectance": {"wavelength_nm": 620, "reflectance_percent": 38}, "interband_ε2": {"0.5 eV": 39, "0.75 eV": 30, "1 eV": 30, "1.25 eV": 25, "1.5 eV": 17, "2 eV": 10, "3 eV": 11, "5 eV": 8.0}, "colour_CIELAB": {"L*": 71, "a*": -5, "b*": 0, "C*": 5}, "sunlight_absorbed_by_an_opaque_piece_percent": 49, "daylight_through_a_10_nm_film_percent": 34, "width_of_hyperbolic_range_eV": 0.0, "absorption_of_a_small_sphere_in_water_um2_per_um3": {"400 to 700 nm": 18, "700 to 1350 nm": 7.0}, "mean_interband_ε2_from_800_to_2500_nm": 27}, "ground_state": {"method": "r²SCAN", "program": "dft", "energy_above_hull_meV_per_atom": 31, "magnetic_order": "ferromagnetic"}, "notes_on_the_results": {"notes": ["The free electrons' plasma energy is 2.95 eV (1.3 across c and 4.7 along c). The plasmon is given for light polarised along c, where the crystal conducts best. That polarisation's ε₁ first rises through zero at 1.89 eV, but with an ε₂ of 8.3 that is too damped to count as a plasmon. The lowest zero that is sharp, or has little loss, is the plasmon at 13.79 eV.", "Up to 8 eV, the mean ε₂ of the transitions between bands has a local peak of 15 at 2.4 eV. For light polarised along c, the ε₂ of the transitions between bands is already over 1 at 0.3 eV, the lowest energy that is looked at, so no onset is given. A clear window, in which it stays under 1 just above the plasmon, is looked for only where the plasmon lies under 5 eV.", "Between 0.5 and 5 eV, a small sphere of it in water absorbs with its most prominent peak at 1.84 eV, where its cross-section for each volume is 17 μm² per μm³ and ε is −0.91 + 7.8i for the polarisation that absorbs most. By 5 eV that cross-section has risen further, to 54. The sphere's plasmon needs ε₁ near −3.5 and a small ε₂.", "From 0.3 eV, the lowest energy that is looked at, to 1.88 eV, ε₁ is negative for one polarisation and positive for another, and that is the widest of several such stretches. But to count as hyperbolic it has to be larger in size than ε₂ in both, and no such range is 0.05 eV wide. Within that stretch it comes nearest at 0.73 eV, where ε is 14 + 29i across c and −19 + 36i along c.", "These are the figures of the magnetic order that is given, and can change much with that order. The plasma energy and colour can be far off if the moments are false. Its free electrons move almost only along one direction. Such a metal often opens a gap by a Peierls distortion, which needs a larger cell or less symmetry than the relaxation allows."]}, "run_times": {"this_property": ["r²SCAN single point with independent-particle optics (9 atoms, 504 k-points, 155 bands, k·p interpolation between the k-points, spin-polarised): 4.6 min on 4 vCPUs (AMD EPYC)."]}}